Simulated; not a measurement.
{"formula": "Mg2TiO4", "space_group": "Fd-3m", "property": "elastic stiffness", "method": {"name": "r²SCAN, from the stresses under strains of about 1% with the atoms relaxed, at 0 K", "program": "dft", "known_error": "In our tests of r²SCAN on semiconductors and insulators without moments, the bulk modulus was typically 6% from the measured one (167 crystals), and the shear modulus 4%, mostly too high (57)."}, "notes": ["The constants are the independent ones, in Voigt's notation.", "The first three moduli are a polycrystal's, as Hill's means of Reuss's and Voigt's bounds, and they give the sound speeds and the Debye temperature. The hydrostatic bulk modulus is a single crystal's, in the limit of zero pressure. The minimum conductivity is Cahill's estimate of what vibrations alone would carry in the same solid fully disordered, at high temperature, and isn't the crystal's.", "An elastically stable crystal can still have unstable vibrations.", "The remaining notes are on the crystal's structure and ground state.", "In a wide-gap oxide of Ti, V, Nb, Ta, Mo or W, the gap in r²SCAN is typically 0 to 15% below the measured edge of absorption, by our tests."], "structure": {"origin_choice": 2, "cell": {"a": 8.378}, "sites": [["Mg", "16c", 0, 0, 0], ["Ti", "8b", 0.375, 0.375, 0.375], ["O", "32e", 0.2482, 0.2482, 0.2482]], "relaxed_in": "r²SCAN", "starting_structure": "a calculated one from the Open Quantum Materials Database"}, "values": {"bulk_modulus_GPa": 167, "shear_modulus_GPa": 88.6, "young_modulus_GPa": 226, "poisson_ratio": 0.27, "elastically_stable": true, "elastic_constants_GPa": {"C11": 263, "C12": 119, "C44": 102}, "density_g_per_cm3": 3.62, "hydrostatic_bulk_modulus_GPa": 167, "bulk_modulus_bounds_GPa": [167, 167], "shear_modulus_bounds_GPa": [87.3, 89.8], "universal_anisotropy_index": 0.14, "bulk_over_shear_modulus": 1.88, "young_moduli_along_x_y_z_GPa": [189, 189, 189], "linear_compressibilities_along_x_y_z_per_TPa": [2.0, 2.0, 2.0], "longitudinal_sound_speed_km_per_s": 8.87, "transverse_sound_speed_km_per_s": 4.94, "mean_sound_speed_km_per_s": 5.5, "debye_temperature_K": 748, "minimum_lattice_thermal_conductivity_W_per_m_K": 2.2}, "measured": ["Measured: bulk modulus 148 GPa (cubic inverse spinel, powder, 300 K, high-pressure XRD).", "Measured: bulk modulus 152 GPa (cubic inverse spinel, ultrasonic measurements).", "Measured: density 3.53 g/cm³ (298 K).", "Measured: density 3.52 g/cm³ (single crystal, synthetic octahedral crystals, specific gravity).", "Measured: longitudinal speed of sound 8.48 km/s (spinel, polycrystal).", "Measured: transverse speed of sound 4.67 km/s (spinel, polycrystal)."], "ground_state": {"method": "r²SCAN", "program": "dft", "energy_above_hull_meV_per_atom": 0, "magnetic_order": "none"}, "run_times": {"this_property": ["r²SCAN relaxation in a fixed cell for the elastic constants, 2 runs (14 atoms, 5×5×5 k-mesh, 4 steps): 5 to 8 s each on 16 vCPUs (AMD EPYC)."]}}